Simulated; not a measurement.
{"formula": "Cs2K3NpS6", "space_group": "C2/m", "property": "electric field gradients and quadrupole couplings", "method": {"name": "r²SCAN+rVV10", "program": "dft", "known_error": "In our tests on 74 crystals, 83 quadrupole couplings of various elements lay typically 10% from the measured ones, and within 25% four times in five, though small ones can be far off."}, "notes": ["The gradients are for atoms at rest. Vzz is the tensor's principal value of largest size. A coupling is the size of eQVzz/h, for the isotope's tabulated quadrupole moment Q (Stone, IAEA, INDC(NDS)-0833, 2021). A site's number counts its element's sites in the structure's order.", "Spin–orbit coupling is left out, which can move the gradients at and beside Np. In our tests it moved some heavy elements' by next to nothing, and Bi's in Bi₂Se₃ by over half.", "The remaining notes are on the crystal's structure and ground state.", "With spin–orbit coupling a gap in r²SCAN+rVV10 is usually too narrow, so it needn't be nearer the real one than the gap without."], "caution": "Some of these results are doubtful; see the notes after them.", "structure": {"cell": {"a": 8.244, "b": 13.84, "c": 7.262, "beta": 113.46}, "sites": [["Cs", "4g", 0, 0.1632, 0], ["K", "2c", 0, 0, 0.5], ["K", "4h", 0, 0.3262, 0.5], ["Np", "2b", 0, 0.5, 0], ["S", "4i", 0.3271, 0, 0.2106], ["S", "8j", 0.2009, 0.3705, 0.2218]], "relaxed_in": "r²SCAN+rVV10", "starting_structure": "a calculated one from the Alexandria database"}, "values": {"sites": {"Cs": {"Vzz_1e21_V_per_m2": 9.66, "asymmetry": 0.07, "isotope": "133Cs", "quadrupole_coupling_size_MHz": 0.801, "highest_NQR_line_MHz": 0.172}, "K1": {"Vzz_1e21_V_per_m2": 4.56, "asymmetry": 0.72, "Vzz_axis": "at 88° to its shortest bond (to S)", "isotope": "39K", "quadrupole_coupling_size_MHz": 6.65, "highest_NQR_line_MHz": 3.6}, "K2": {"Vzz_1e21_V_per_m2": -1.75, "asymmetry": 0.8, "Vzz_axis": "towards a neighbouring S", "isotope": "39K", "quadrupole_coupling_size_MHz": 2.54, "highest_NQR_line_MHz": 1.4}, "Np": {"Vzz_1e21_V_per_m2": null}, "S1": {"Vzz_1e21_V_per_m2": 2.9, "asymmetry": 0.03, "isotope": "33S", "quadrupole_coupling_size_MHz": 4.87, "highest_NQR_line_MHz": 2.43}, "S2": {"Vzz_1e21_V_per_m2": 3.31, "asymmetry": 0.05, "isotope": "33S", "quadrupole_coupling_size_MHz": 5.55, "highest_NQR_line_MHz": 2.78}}}, "ground_state": {"method": "r²SCAN+rVV10", "program": "dft", "energy_above_hull_meV_per_atom": 161, "magnetic_order": "none"}, "notes_on_the_results": {"notes": ["In 10²¹ V/m², Vzz comes out as +2.22 (asymmetry 0.60) at Np. That isn't given as a value, since the f shell may be partly filled, and this calculation can't be relied on for which of its orbitals are filled.", "Where the asymmetry is near 1, Vzz's sign and axis say little.", "The remaining notes are on the crystal's structure and ground state.", "At its size, the gap in r²SCAN+rVV10 is typically 20 to 40% too narrow, by our tests, and can be under half the real one."]}, "run_times": {"this_property": ["r²SCAN+rVV10 single point with electric field gradients (12 atoms, 5×5×5 k-mesh): 25 s on 16 vCPUs (Intel Xeon)."]}}